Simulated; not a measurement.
{"step": "Si• + H₂O → Si–OH + H", "site": "a dangling bond on Si, backed by three O", "place": "3.6 Å into the amorphous SiO₂ from interface 2, strained Si₀.₅Ge₀.₅(001) under SiO₂", "stack": "SiO₂ on strained Si₀.₅Ge₀.₅(001)", "series": ["a molecule that passivates one dangling bond and frees an H atom (at H113, a dangling bond on Si, backed by three O) in a stack of SiO₂ on strained Si₀.₅Ge₀.₅(001), by the molecule", "the step X• + H₂O → X–OH + H (X is the site's own atom), at the dangling bonds in a stack of SiO₂ on strained Si₀.₅Ge₀.₅(001)", "X• + H₂O → X–OH + H (X is the site's own atom), at the dangling bond that H113 leaves in a stack of SiO₂ on Si(001) (model 3), and in stacks of the same bonding, by the channel's share of Ge"], "model": "The clean cell has 208 atoms and is 10.9 × 10.9 Å in the plane. It repeats 18 Å of Si₀.₅Ge₀.₅ and 12 Å of amorphous SiO₂, with no vacuum. In the plane the Si₀.₅Ge₀.₅ has r²SCAN's lattice constant of Si (a = 5.444 Å). The alloy is ordered, but its atoms that bond to the film's anions are all Si, and so are those that bear H. Its band edges are those of a 16-atom cell, which in r²SCAN lay within 0.06 eV (about 10% of the gap) of the mean of six random 64-atom ones. The film is one small, fully bonded network of about 2.2 g/cm³, which stands in for the glass. The channel's atoms with one, two and three bonds to O number 2, 5 and 2 at interface 1, and 2, 5 and 0 at interface 2. The cell has the bonds of a model of SiO₂ on Si(001). That is one of 48 networks that were annealed by switching bonds under a model of springs, with six H atoms on chosen sorts of site. The learned potential PET-MAD relaxed the lowest, and r²SCAN chose among eight for a low energy, a clean gap, a small field in the channel and a usual density. The cell was aged until 47 anneals and pushes with PET-MAD proposed nothing that r²SCAN put 0.01 eV lower. r²SCAN then relaxed its atoms and its period. A real interface has many local structures, and this is only one. The disorder of so small a cell leaves a built-in field of about 0.5 V/nm in the film, in HSE06, which shifts its levels with depth.", "method": "Plane-wave PAW DFT in our DFT code, with waves that fade out about a cutoff of 510 eV and end at 561, the one k-point (¼, ¼, ¼) and 0.01 eV of Gaussian smearing. A model of springs sketched routes for this step, with its possible partners and the sides from which they meet. A learned potential followed those, and proposed 4 routes. The meta-GGA r²SCAN took a single point at each one's top, and relaxed the ends of each, with all atoms free in a fixed lattice. It ran a climbing-image nudged elastic band of five inner images on 2 of them, and the one with about the lowest top is given, with a preference for the named bonds and for low ends. The screened hybrid HSE06 then relaxed that route's ends and band again. The values in the double range-separated hybrid HISS and the long-range corrected hybrid LC-ωPBE are single points on HSE06's structures. The values in r²SCAN+rVV10 and the GGA RPBE are single points on r²SCAN's structures. The periodic images of each stage's fitted dipole are removed by this study's own model of layered dielectrics. Every functional's start, top and end were solved with a search for lower electronic states. This is one step at one site of one model, and another mechanism can be lower. The energies have no vibrations, tunnelling or temperature.", "known_errors": "Against 10 measured activation energies of H₂'s reaction with dangling bonds and of the H's loss, with zero-point terms, HSE06 was 0.35 eV off on average (16% of their size). That missed our marks, but beat predicting no change between like cases. The others' mean misses were: HISS 0.36 eV (17%), r²SCAN 0.39 eV (18%). At the Si and Ge of a channel, its barriers counted from H₂ in the gas were on average 0.33 eV too low (21%), and its energies to free an H atom 0.48 eV too high (18%). Some of the measured barriers count from H₂ dissolved in the oxide, which could move that first error by 0.1 eV (6%) either way. Those are all in Si, SiGe, SiC or SiO₂, and no other material's, passivant's or step's energy was checked. In 162 cases drawn at random, a wider search from another seed found a top over 0.1 eV lower in r²SCAN for 11, by up to 1.05 eV (65% of its barrier). In 124 cases, VASP's r²SCAN barrier on the same structures differed by 0.01 eV on average (0.9%). A site alone was relaxed once from the clean stack's structure, with no search for lower forms. ", "notes": ["In HSE06 and r²SCAN the program warned that an end may lie above its minimum, which would make the barrier from it too low.", "In HSE06 the path passes a well of at least 0.50 eV, so it is more than one step, and only one of its tops was climbed.", "In HSE06 the path dips at least 0.38 eV under its start on that side of the top, so the barrier from that dip is higher.", "In HSE06 the path dips at least 0.07 eV under its end on that side of the top, so the barrier from that dip is higher.", "In r²SCAN the path dips at least 0.08 eV under its start on that side of the top, so the barrier from that dip is higher."], "conventions": "The reaction energy is the end's less the start's. Each is this route's own local minimum, with the reactants or the products side by side, and their lowest form can lie well under it. Atoms keep their numbers in the clean stack, but for added ones and the site's own H, which follow those, and z runs across the layers. Each near atom is given in one periodic image, so a bond may cross the cell's edge. An IAO charge is an atom's charge in our DFT code's intrinsic atomic orbitals.", "bonds_in_HSE06": {"broken": ["O209–H211"], "formed": ["Si112–O209"]}, "barrier_eV": {"HSE06": 0.53, "HISS": 0.59, "LC-ωPBE": 0.7, "r²SCAN": 0.45, "r²SCAN+rVV10": 0.42, "RPBE": 0.64}, "reverse_barrier_eV": {"HSE06": 0.81, "HISS": 1.0, "LC-ωPBE": 1.07, "r²SCAN": 0.78, "r²SCAN+rVV10": 0.76, "RPBE": 0.63}, "reaction_energy_eV": {"HSE06": -0.27, "HISS": -0.41, "LC-ωPBE": -0.36, "r²SCAN": -0.33, "r²SCAN+rVV10": -0.34, "RPBE": 0.01}, "eV over the neutral dangling bond alone and H₂O in the gas": {"start": {"HSE06": -0.19, "HISS": -0.21, "LC-ωPBE": -0.17, "r²SCAN": -0.33, "r²SCAN+rVV10": -0.5, "RPBE": -0.01}, "top": {"HSE06": 0.34, "HISS": 0.38, "LC-ωPBE": 0.54, "r²SCAN": 0.12, "r²SCAN+rVV10": -0.08, "RPBE": 0.63}, "end": {"HSE06": -0.47, "HISS": -0.61, "LC-ωPBE": -0.53, "r²SCAN": -0.66, "r²SCAN+rVV10": -0.84, "RPBE": 0.0}}, "agreement_of_the_functionals": {"spread_of_the_barrier": "0.28 eV, or 53% of HSE06's barrier", "all_give_the_reaction_energy_one_sign": false}, "paths": {"HSE06": {"distance_along_it_angstrom": [0.0, 2.29, 5.11, 7.18, 9.41, 11.78, 14.61], "uncorrected_energy_eV": [0.0, -0.14, 0.12, -0.38, 0.53, -0.34, -0.27], "lengths_angstrom": {"Si112–O209": [4.0, 4.1, 3.67, 1.77, 1.72, 1.62, 1.61], "O209–H211": [0.96, 0.96, 0.96, 0.98, 1.16, 2.81, 2.6]}}, "r²SCAN": {"distance_along_it_angstrom": [0.0, 2.18, 4.56, 6.82, 8.67, 10.88, 13.8], "uncorrected_energy_eV": [0.0, -0.08, 0.07, 0.24, 0.45, -0.37, -0.33], "lengths_angstrom": {"Si112–O209": [3.99, 4.12, 3.77, 2.46, 1.7, 1.62, 1.62], "O209–H211": [0.96, 0.96, 0.96, 0.96, 1.26, 2.83, 2.63]}}}, "hydrogen's_vibrations_in_r²SCAN": {"moving_atoms_with_all_others_held": ["H211"], "harmonic_modes_per_cm": {"start": [430, 1174, 3643], "top": ["1442i", 255, 621], "end": [150, 248, 427]}, "zero_point_energy_to_add_eV": {"barrier": {"H": -0.271, "D": -0.192}, "reverse_barrier": {"H": 0.003, "D": 0.002}, "reaction_energy": {"H": -0.274, "D": -0.194}}}, "rates": {"about": "Estimates as (kT/h) exp(−barrier/kT), with any zero-point term above, and with no entropy or tunnelling. They are for atoms that already lie as at that end, so the supply of a reactant isn't in them. A barrier under 0.15 eV has none, nor has a path with no top between its ends, or an end that is held or that lies over a dip. The isotope ratio is from the harmonic partition functions of the modes above. An error of 0.1 eV is a factor of 18 at 125 °C, and of 6 at 400 °C.", "forward at 125 °C": {"log10_per_second": {"r²SCAN": 10.7, "RPBE": 8.2}, "spread_in_decades": 2.5, "rate_over_that_with_D_for_every_moving_H": 8.8}, "forward at 400 °C": {"log10_per_second": {"r²SCAN": 11.8, "RPBE": 10.4}, "spread_in_decades": 1.4, "rate_over_that_with_D_for_every_moving_H": 3.5}, "reverse at 125 °C": {"log10_per_second": {"HSE06": 2.6, "HISS": 0.2, "LC-ωPBE": -0.7, "r²SCAN": 3.0, "r²SCAN+rVV10": 3.3, "RPBE": 4.9}, "spread_in_decades": 5.6, "rate_over_that_with_D_for_every_moving_H": 1.4}, "reverse at 400 °C": {"log10_per_second": {"HSE06": 7.1, "HISS": 5.6, "LC-ωPBE": 5.1, "r²SCAN": 7.3, "r²SCAN+rVV10": 7.4, "RPBE": 8.4}, "spread_in_decades": 3.3, "rate_over_that_with_D_for_every_moving_H": 1.4}}, "electrons_in_HSE06": {"gap of Si₀.₅Ge₀.₅, eV": 0.74, "start": {"iao_charges": {"O209": -0.82, "H210": 0.39, "H211": 0.39, "Si112": 1.39}, "hirshfeld_spins": {"Si112": 0.63}, "localised orbitals over the valence edge of Si₀.₅Ge₀.₅": [{"eV": -3.26, "spin": "down", "filling": 1.0, "largest_shares": {"O209": 0.77}}, {"eV": -1.32, "spin": "up", "filling": 1.0, "largest_shares": {"Si112": 0.45, "O195": 0.07, "O199": 0.07}}]}, "top": {"iao_charges": {"O209": -0.73, "H210": 0.42, "H211": 0.1, "Si112": 1.85}, "hirshfeld_spins": {"H211": 0.3, "O209": 0.14, "H115": 0.09}, "localised orbitals over the valence edge of Si₀.₅Ge₀.₅": [{"eV": 1.09, "spin": "up", "filling": 0.99, "largest_shares": {"H211": 0.38, "H115": 0.11, "O209": 0.1}}]}, "end": {"iao_charges": {"O209": -0.85, "H210": 0.41, "H211": 0.01, "Si112": 1.85}, "hirshfeld_spins": {"H211": 0.79}}}, "ends_in_HSE06": {"start": [{"atom": "O209", "bonds_angstrom": {"H210": 0.959, "H211": 0.963}, "bond_angles_degrees": [104.7]}, {"atom": "H210", "bonds_angstrom": {"O209": 0.959}}, {"atom": "H211", "bonds_angstrom": {"O209": 0.963}}, {"atom": "Si112", "bonds_angstrom": {"O199": 1.632, "O151": 1.634, "O195": 1.641}, "bond_angles_degrees": [106.1, 109.3, 112.1]}], "end": [{"atom": "O209", "bonds_angstrom": {"H210": 0.957, "Si112": 1.614}, "bond_angles_degrees": [119.0]}, {"atom": "H210", "bonds_angstrom": {"O209": 0.957}}, {"atom": "H211", "bonds_angstrom": {}}, {"atom": "Si112", "bonds_angstrom": {"O199": 1.611, "O195": 1.612, "O209": 1.614, "O151": 1.634}, "bond_angles_degrees": [105.2, 105.4, 110.6, 111.2, 111.8, 112.7]}]}, "near_atoms_in_HSE06_angstrom": {"start": {"H211": [-0.27, 0.72, -1.06], "O209": [0.34, 0.2, -0.53], "H210": [-0.07, -0.67, -0.45], "H115": [-0.65, 2.91, -1.07], "Si112": [-0.95, -2.68, 1.92], "O195": [-1.09, -2.54, 0.29], "O162": [-1.85, 2.27, 1.28], "O114": [-1.04, 2.44, -1.81], "O199": [-1.5, -1.32, 2.62], "O178": [0.52, 2.22, 2.49], "O145": [-1.86, -2.12, -2.13], "O151": [0.64, -2.93, 2.21], "O143": [2.81, -2.47, 0.85], "Si121": [-1.92, -3.2, -0.94], "O158": [2.62, 2.14, -2.14], "O148": [0.14, 3.78, 0.43], "O202": [2.78, 1.04, 2.9], "Si130": [1.93, -3.64, 1.54], "Si129": [-2.46, -0.54, 3.68], "Si124": [-0.8, 2.96, -3.32], "Si133": [1.97, 2.41, 3.15], "O157": [0.66, 2.58, -3.88], "O163": [4.58, -0.5, 0.05], "O180": [2.74, 3.95, -0.22], "Si132": [3.61, 3.1, -1.28], "O164": [1.43, -4.74, 0.46], "O176": [-3.41, -3.51, -0.49], "O182": [4.61, 2.15, -0.45], "Si141": [-5.41, 0.79, -0.38], "O160": [-1.18, -4.62, 4.44]}, "top, those over 0.1 Å from the start": {"H211": [0.0, 0.0, 0.0], "O209": [0.41, -0.7, 0.84], "H210": [1.33, -0.93, 0.64], "H115": [-0.76, 1.65, -1.35], "Si112": [-0.49, -1.98, 1.55], "O195": [-1.28, -2.71, 0.38], "O114": [-1.04, 2.5, -1.72], "O178": [0.62, 2.22, 2.41], "O143": [2.81, -2.33, 0.9], "O148": [0.18, 4.01, 0.58], "Si124": [-0.83, 2.88, -3.26], "O157": [0.63, 2.48, -3.83], "O164": [1.62, -4.66, 0.34], "O176": [-3.51, -3.53, -0.64]}, "end, those over 0.1 Å from the start": {"H211": [2.07, 0.99, 0.17], "O209": [0.14, -0.57, 0.93], "H210": [0.8, -0.65, 0.24], "H115": [-0.62, 2.8, -1.07], "Si112": [-0.51, -1.92, 1.55], "O195": [-1.26, -2.78, 0.41], "O199": [-1.55, -1.41, 2.67], "O176": [-3.5, -3.55, -0.65]}}, "other_routes_in_r²SCAN": ["Its top lies 0.09 eV under the given one's, and in it Si112–O209 doesn't change as named."], "run_times": ["r²SCAN relaxation in our DFT code (208 atoms): 57 s on 16 vCPUs (AMD EPYC).", "r²SCAN single point with a search for lower states in our DFT code, 2 runs (207 to 208 atoms): 113 to 148 s each on 16 vCPUs (AMD EPYC).", "sketches of the reaction's routes from a model of springs: 4 s on 2 vCPUs (AMD EPYC).", "searches for saddles and their ends with a learned potential, and not DFT (210 atoms): 163 s on one shared H100.", "r²SCAN single point in our DFT code, 4 runs (210 atoms): 242 to 442 s each on 16 vCPUs (AMD EPYC, Intel Xeon).", "r²SCAN relaxation of a reaction's end in our DFT code, 9 runs (207 to 210 atoms): 144 to 382 s each on 16 vCPUs (AMD EPYC 9R45, Intel Xeon, Intel Xeon 6975P-C).", "r²SCAN elastic band in our DFT code, 2 runs (210 atoms): 3,355 to 7,288 s each on 32 vCPUs (AMD EPYC 9755, Intel Xeon).", "r²SCAN single point with a search for lower states in our DFT code, 3 runs (210 atoms): 13 to 25 s each on one H100.", "HSE06 relaxation in our DFT code (208 atoms): 292 s on 16 vCPUs (AMD EPYC).", "HSE06 single point with a search for lower states in our DFT code, 2 runs (207 to 208 atoms): 31 to 32 s each on one H200.", "HSE06 relaxation of a reaction's end in our DFT code, 2 runs (210 atoms): 28 s each on one H100.", "HSE06 elastic band in our DFT code (210 atoms): 758 s on one H100.", "HSE06 single point with a search for lower states in our DFT code, 3 runs (210 atoms): 38 to 118 s each on one H100.", "HSE06 relaxation of a reaction's end in our DFT code (207 atoms): 20 s on one H200.", "HISS single point with a search for lower states in our DFT code, 4 runs (208 to 210 atoms): 48 to 164 s each on one H100.", "HISS single point with a search for lower states in our DFT code (207 atoms): 45 s on one H200.", "RPBE single point with a search for lower states in our DFT code, 3 runs (210 atoms): 12 to 20 s each on one H100.", "RPBE single point with a search for lower states in our DFT code, 2 runs (207 to 208 atoms): 84 to 125 s each on 16 vCPUs (AMD EPYC).", "r²SCAN+rVV10 single point with a search for lower states in our DFT code, 3 runs (210 atoms): 13 to 22 s each on one H100.", "r²SCAN+rVV10 single point with a search for lower states in our DFT code, 2 runs (207 to 208 atoms): 103 to 331 s each on 16 vCPUs (AMD EPYC, Intel Xeon).", "LC-ωPBE single point with a search for lower states in our DFT code, 3 runs (210 atoms): 68 to 95 s each on one H100.", "LC-ωPBE single point with a search for lower states in our DFT code, 2 runs (207 to 208 atoms): 62 to 71 s each on one H200.", "r²SCAN displacements of hydrogen in our DFT code, 3 runs (210 atoms): 230 to 562 s each on 16 vCPUs (AMD EPYC)."]}